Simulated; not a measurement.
{"formula": "Ca2LaAgSe4", "space_group": "P2/m", "property": "refractive index and optical absorption", "method": {"name": "r²SCAN+rVV10 by independent particles, moved to HSE06's gap, without excitons, local fields, phonons or spin–orbit coupling", "program": "dft", "known_error": "In our tests on 54 crystals with direct gaps over 1.2 eV, it missed the refractive index measured below the gap by 3% on average, while Abbe numbers were about a quarter too high, and absorption near the edge was often only half the measured."}, "notes": ["r²SCAN+rVV10 misplaces the f levels of La, so the transitions from or to them are unreliable.", "The onsets share the error of HSE06's gap. In our tests on 80 compounds of Cu or Ag, HSE06 missed the measured gap by 0.35 eV on average, and was usually too narrow.", "Coordinates of k are in the reciprocal axes of the conventional cell.", "The remaining notes are on the crystal's structure and ground state.", "r²SCAN+rVV10 puts Cu's and Ag's filled d levels too high, so such a compound's gap is typically 0.6 to 1.1 eV too narrow, and can close."], "caution": "Some of these results are doubtful; see the notes after them.", "values": {"refractive_index_at_long_wavelengths": 2.48, "electronic_permittivity": 6.14, "refractive_index_at_589_nm": 2.66, "refractive_index_at_589_nm_by_polarisation": {"at 38° from a": 2.63, "along b": 2.66, "at 19° from c": 2.69}, "birefringence_at_long_wavelengths": 0.051, "birefringence_at_589_nm": 0.058, "abbe_number": null, "onset_of_direct_absorption_at_1_per_μm_eV": 2.9, "onset_above_band_gap_eV": 1.13, "onset_of_direct_absorption_at_10_per_μm_eV": 3.35, "direct_absorption_at_589_nm_per_μm": 0.0055, "efficiency_of_an_ideal_solar_cell_0.5_μm_thick_by_direct_absorption_percent": 4.9}, "structure": {"cell": {"a": 7.123, "b": 4.244, "c": 7.33, "beta": 109.55}, "sites": [["Ag", "1a", 0, 0, 0], ["Ca", "1f", 0, 0.5, 0.5], ["Ca", "1g", 0.5, 0, 0.5], ["La", "1e", 0.5, 0.5, 0], ["Se", "2m", 0.2476, 0, 0.744], ["Se", "2n", 0.2478, 0.5, 0.251]], "relaxed_in": "r²SCAN+rVV10", "starting_structure": "a calculated one from the Alexandria database"}, "ground_state": {"method": "r²SCAN+rVV10", "program": "dft", "energy_above_hull_meV_per_atom": 77, "magnetic_order": "none"}, "notes_on_the_results": {"notes": ["Every transition is moved up by 0.47 eV, which makes the least direct gap 2.10 eV, as in HSE06. The band gap in HSE06 is 1.76 eV, and without phonons nothing is absorbed between the two.", "The transition across r²SCAN+rVV10's least direct gap, at a point near k = (0.08, 0.04, −0.13), is forbidden or nearly so: its Kane energy 2|p|²/m is under 0.01 eV. The first transition at that point whose mean Kane energy is 1 eV or more lies 1.23 eV higher.", "Direct absorption that is under 1 per μm, but can still matter in a thick piece, begins at the least direct gap of 2.10 eV.", "Some polarisation reaches 1 per μm at 2.83 eV, and at 3.02 eV all of them do, a spread of 0.19 eV. The first polarisation lies at 43° from c and the last along b, 90° apart.", "Up to 9 eV, the mean ε₂, smoothed by 0.1 eV, has a peak of 10 at 6.7 eV.", "Light of 589 nm lies above the direct gap, so the index there is the real part of a complex one, which we haven't tested and which can change fast with the wavelength. The mean index rises by 0.1701 from 656 to 486 nm, for an Abbe number of 9.8, which doesn't count, since the crystal absorbs at or near those wavelengths.", "Sunlight (AM1.5G) offers 20.6 mA/cm² above the band gap of 1.76 eV, of which a film 500 nm thick on a mirror, with no reflection at its front, absorbs 3.7 by direct transitions. With only the radiative loss of a perfect absorber with that gap, a film's efficiency would be 4.9%. With so indirect a gap a real film also absorbs with a phonon's help, as silicon does, and could be far more efficient."]}, "run_times": {"this_property": ["HSE06 single point with band energies (8 atoms, 80 k-points, bands at 7 k-points): 31 s on 16 vCPUs (AMD EPYC).", "r²SCAN+rVV10 single point with independent-particle optics (8 atoms, 80 k-points, 118 bands, k·p interpolation between the k-points): 58 s on 4 vCPUs (AMD EPYC).", "r²SCAN+rVV10 single point with independent-particle optics (8 atoms, 80 k-points, 1 k-point for the optics, 37 empty bands): 22 s on 4 vCPUs (AMD EPYC).", "Together these used 14 vCPU-minutes."]}}